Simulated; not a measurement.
{"formula": "K4LiCe3Se8", "space_group": "R-3m", "property": "magnetic moments under pressure", "method": {"name": "r²SCAN+rVV10, from cells of slightly less and more volume with the shape and atoms relaxed, at 0 K", "program": "dft", "known_error": "In our tests of r²SCAN on three strongly magnetic metals, the net moment's fall with pressure was within 12% of the measured one in two of them, but three times too small in YFe₂, and in 29 crystals whose d ln m/d ln V was 1 or more, another meta-GGA found no magnetic order in half, and typically differed by a factor of two in the rest."}, "notes": ["The remaining notes are on the crystal's structure and ground state.", "r²SCAN leaves the 4f electron of trivalent Ce at the Fermi level, which can make an insulator a metal. A partly filled 4f shell has several states in r²SCAN, and a calculation can end in one that is up to 0.1 eV per atom above the lowest.", "r²SCAN+rVV10 can give a metal moments that are too large, or that the real one lacks, and can choose the wrong order."], "caution": "Some of these results are doubtful; see the notes after them.", "structure": {"cell": {"a": 8.518, "c": 22.465}, "sites": [["K", "3a", 0, 0, 0], ["K", "9e", 0.5, 0, 0], ["Li", "3b", 0, 0, 0.5], ["Ce", "9d", 0.5, 0, 0.5], ["Se", "6c", 0, 0, 0.2378], ["Se", "18h", 0.1633, 0.8367, 0.0984]], "relaxed_in": "r²SCAN+rVV10", "starting_structure": "a calculated one from the Alexandria database"}, "values": {"log_moment_slope_with_log_volume": 0.61, "hydrostatic_bulk_modulus_GPa": 35.4}, "ground_state": {"method": "r²SCAN+rVV10", "program": "dft", "energy_above_hull_meV_per_atom": 27, "magnetic_order": "ferromagnetic", "kind_of_order_is_decided_in_this_method": false}, "notes_on_the_results": {"notes": ["With 2% less and more volume (steps of 0.02 in ln V), and the shape and atoms relaxed, in the same magnetic order, the pressure changes by +0.74 and −0.67 GPa, which is a bulk modulus of 35.4 GPa. Each 1% of volume changes a by 0.32% and c by 0.37%.", "The integral of the spin density's size, which is 0.10 μB per atom, changes by −1.19% when squeezed and by +1.23% when stretched, so d ln m/d ln V is 0.61. The net moment doesn't change.", "Its elastic constants didn't settle whether the structure is mechanically stable, and these results are for it with its symmetry kept.", "The remaining notes are on the crystal's structure and ground state.", "The magnetic order is undecided, since the lowest states are too close to rank with confidence.", "The ground state's Fermi level lies less than 0.1 eV above a gap of about 0.7 eV, with 1 electron between them for every 16 atoms, and less than 0.1 eV below a gap of about 0.4 eV, with 2 holes between them for every 16 atoms."]}, "run_times": {"this_property": ["r²SCAN+rVV10 relaxation in a fixed cell, 4 runs (16 atoms, 6×6×6 k-mesh, spin-polarised): from 2.4 min to 3.0 min (both of those: 3 steps) on 16 vCPUs (AMD EPYC), summing to 11 min.", "r²SCAN+rVV10 relaxation in a fixed cell (16 atoms, 6×6×6 k-mesh, spin-polarised, 3 steps): 7.6 min on 32 vCPUs (AMD EPYC).", "r²SCAN+rVV10 relaxation in a fixed cell, with its SCF unconverged (16 atoms, 6×6×6 k-mesh, spin-polarised): 3.3 min on 16 vCPUs (AMD EPYC).", "Together these used 7.8 vCPU-hours."]}}